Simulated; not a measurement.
{"material": "amorphous HfO₂ on GaP", "family": "amorphous insulators on silicon, germanium and other cubic channels", "design": {"channel": "GaP", "host": "Hf", "guest": null, "share": 0.5, "nitrogen": 0}, "what": "one periodic stack of amorphous HfO₂ and GaP(001), with two interfaces", "formula": "Ga48Hf38O88P40", "method": "A stack is periodic, with two abrupt interfaces on GaP(001), and has no native oxide, interlayer, hydrogen or fixed charge. Both of the channel's faces end in Ga. The insulator has just enough extra anions to take the electrons of the faces' cut bonds. The insulator was melted and quenched between the faces by the learned potential PET-MAD, with every mass set to 25 u, under restraints that keep the channel whole, its back bonds free of anions, the anions apart and the film unpolarised. Then r²SCAN relaxed it for up to about eight steps at one k-point, with the channel's inner planes held, and lined up the two sides by the potentials at their atoms. The insulator's edges are medians over 6 cells of the glass alone, which PET-MAD quenched and r²SCAN relaxed. They are from PBE0 with 1/ε∞ of exact exchange, in one snapshot of PET-MAD's zero-point and 300 K vibrations. The channel's edges are HSE06's at r²SCAN's lattice, with the valence edge raised as spin–orbit coupling raises r²SCAN's. The code is our DFT code, but for the channel's lattice and spin–orbit shift and the glass's ε∞, which are VASP's.", "check_against_measurements": {"summary": "This method failed its check, against internal photoemission from one group on 12 channels and photoemission from seven groups on silicon. Between channels, a change in the insulator's conduction edge over the channel's valence edge was 0.68 eV off (root mean square), where 0.5 was allowed and predicting no change gives 0.70. A change of insulator was 0.69 eV off for electrons, against 0.64, and 0.87 for holes, against 0.92. Without silica, both were about twice as far off as predicting no change. Against internal photoemission, the conduction edges of insulators other than silica lay 0.5 eV too low on silicon, on average, and 0.5 eV too high on germanium. Barriers for holes were 0.7 eV too high on average, and Al₂O₃'s and HfO₂'s on silicon 0.9 to 2.3 eV too high. Nine of the alloy channels weren't compared, SiGe among them. The channel's gap, which the barrier for electrons subtracts, is unchecked, as are the density, the permittivity and the bonds.", "properties": {}}, "caveats": ["The potential feels no long-range field, and it sets where the ions near the interface end up, and so the interface's dipole. Melting eight pairs again in r²SCAN moved their mean barriers by up to 0.7 eV, and the standard errors leave that out.", "A stack has a gap if r²SCAN gives it over 0.3 eV at its one k-point. The others are averaged in, and the mean is unsound if they are the majority.", "By our own rule, a cell is partly crystallised if its cations' strongest Bragg peak is over half a perfect crystal's. Glassy ones have 0.15 to 0.4 of it, and some lie between.", "The hybrid's gaps of these glasses can miss those of real films by about 2 eV either way. Silica's is 9.9 eV against a measured 8.9 (Afanas'ev and Stesmans, 2000)."], "this_stack": {"electron_barrier_ev": 1.676, "hole_barrier_ev": 2.319, "r2scan_gap_at_one_k_point_ev": 2.17}, "mean_of_all_stacks": {"electron_barrier_ev": 1.672, "hole_barrier_ev": 2.322, "percent_with_a_gap": 100.0}, "partly_crystallised": false, "strongest_bragg_peak_of_the_cations": 0.347, "mean_atom_of_the_channel_faces": {"bonds_to_insulator_anions": 2.062, "bonds_to_insulator_cations": 0.125, "bonds_along_the_face": 0.0, "share_with_under_four_bonds": 0.062}, "largest_force_left_ev_angstrom": 0.086, "quench_ps": 13.8, "structure_from_learned_potential": {"lattice_angstrom": [[10.9, 0.0, 0.0], [0.0, 10.9, 0.0], [0.0, 0.0, 29.253]], "sites_fractional": [["Ga", 0.007, 0.0119, 0.4727], ["Ga", 0.2304, 0.2355, 0.4641], ["Ga", 0.0016, 0.4828, 0.463], ["Ga", 0.2698, 0.7668, 0.4619], ["Ga", 0.4967, 0.9744, 0.4677], ["Ga", 0.7929, 0.2744, 0.471], ["Ga", 0.5147, 0.5213, 0.465], ["Ga", 0.7517, 0.7279, 0.4686], ["P", 0.1334, 0.375, 0.4148], ["P", 0.382, 0.1229, 0.4245], ["P", 0.123, 0.8796, 0.4214], ["P", 0.3835, 0.6306, 0.4166], ["P", 0.6367, 0.3773, 0.4242], ["P", 0.8822, 0.1291, 0.4207], ["P", 0.6391, 0.8718, 0.4218], ["P", 0.8809, 0.6181, 0.4195], ["Ga", 0.0004, 0.251, 0.3715], ["Ga", 0.2507, 0.0017, 0.3741], ["Ga", 0.0033, 0.7518, 0.3735], ["Ga", 0.257, 0.5055, 0.3714], ["Ga", 0.5062, 0.2529, 0.376], ["Ga", 0.755, 0.0049, 0.3742], ["Ga", 0.5085, 0.7547, 0.3721], ["Ga", 0.7498, 0.4982, 0.3726], ["P", 0.125, 0.125, 0.326], ["P", 0.375, 0.375, 0.326], ["P", 0.125, 0.625, 0.326], ["P", 0.375, 0.875, 0.326], ["P", 0.625, 0.125, 0.326], ["P", 0.875, 0.375, 0.326], ["P", 0.625, 0.625, 0.326], ["P", 0.875, 0.875, 0.326], ["Ga", 0.0, 0.0, 0.2795], ["Ga", 0.25, 0.25, 0.2795], ["Ga", 0.0, 0.5, 0.2795], ["Ga", 0.25, 0.75, 0.2795], ["Ga", 0.5, 0.0, 0.2795], ["Ga", 0.75, 0.25, 0.2795], ["Ga", 0.5, 0.5, 0.2795], ["Ga", 0.75, 0.75, 0.2795], ["P", 0.125, 0.375, 0.2329], ["P", 0.375, 0.125, 0.2329], ["P", 0.125, 0.875, 0.2329], ["P", 0.375, 0.625, 0.2329], ["P", 0.625, 0.375, 0.2329], ["P", 0.875, 0.125, 0.2329], ["P", 0.625, 0.875, 0.2329], ["P", 0.875, 0.625, 0.2329], ["Ga", 0.0, 0.25, 0.1863], ["Ga", 0.25, 0.0, 0.1863], ["Ga", 0.0, 0.75, 0.1863], ["Ga", 0.25, 0.5, 0.1863], ["Ga", 0.5, 0.25, 0.1863], ["Ga", 0.75, 0.0, 0.1863], ["Ga", 0.5, 0.75, 0.1863], ["Ga", 0.75, 0.5, 0.1863], ["P", 0.125, 0.125, 0.1397], ["P", 0.375, 0.375, 0.1397], ["P", 0.125, 0.625, 0.1397], ["P", 0.375, 0.875, 0.1397], ["P", 0.625, 0.125, 0.1397], ["P", 0.875, 0.375, 0.1397], ["P", 0.625, 0.625, 0.1397], ["P", 0.875, 0.875, 0.1397], ["Ga", 0.0017, 0.9995, 0.0924], ["Ga", 0.2502, 0.2493, 0.092], ["Ga", 0.9992, 0.5021, 0.0936], ["Ga", 0.254, 0.7453, 0.0907], ["Ga", 0.5068, 0.9948, 0.0923], ["Ga", 0.7505, 0.2517, 0.0941], ["Ga", 0.4964, 0.5038, 0.0918], ["Ga", 0.7474, 0.7545, 0.0919], ["P", 0.1308, 0.3847, 0.0474], ["P", 0.3784, 0.1252, 0.0429], ["P", 0.1225, 0.8709, 0.041], ["P", 0.3816, 0.6265, 0.0406], ["P", 0.6256, 0.3784, 0.0474], ["P", 0.8801, 0.1308, 0.0484], ["P", 0.6199, 0.8665, 0.0436], ["P", 0.8775, 0.6282, 0.0456], ["Ga", 0.9964, 0.2733, 0.0045], ["Ga", 0.2976, 0.9519, 0.0068], ["Ga", 0.0103, 0.7266, 0.9935], ["Ga", 0.2371, 0.5158, 0.9955], ["Ga", 0.5234, 0.2421, 0.9996], ["Ga", 0.735, 0.0176, 0.0071], ["Ga", 0.4961, 0.727, 0.9763], ["Ga", 0.7654, 0.4877, 0.0018], ["Hf", 0.1379, 0.3447, 0.8941], ["Hf", 0.0961, 0.239, 0.7458], ["O", 0.0657, 0.2986, 0.6741], ["O", 0.0335, 0.9916, 0.608], ["O", 0.7603, 0.7765, 0.8507], ["O", 0.1018, 0.5425, 0.68], ["O", 0.8224, 0.8091, 0.7698], ["O", 0.0148, 0.7076, 0.5889], ["O", 0.4592, 0.4848, 0.8394], ["O", 0.7143, 0.2318, 0.524], ["Hf", 0.7189, 0.1796, 0.7165], ["Hf", 0.9003, 0.3403, 0.808], ["O", 0.8125, 0.2905, 0.6672], ["Hf", 0.402, 0.1373, 0.8319], ["O", 0.7408, 0.2889, 0.7721], ["O", 0.3728, 0.5224, 0.6679], ["Hf", 0.6064, 0.4037, 0.8004], ["O", 0.2158, 0.5137, 0.8692], ["O", 0.3084, 0.2901, 0.8678], ["O", 0.7637, 0.0311, 0.7603], ["O", 0.6265, 0.6356, 0.4928], ["Hf", 0.1032, 0.9093, 0.8426], ["O", 0.5575, 0.2415, 0.8513], ["O", 0.9951, 0.6428, 0.7597], ["O", 0.855, 0.7371, 0.5198], ["O", 0.3671, 0.2657, 0.6539], ["O", 0.5832, 0.7972, 0.7669], ["Hf", 0.9235, 0.4468, 0.6824], ["O", 0.2665, 0.4034, 0.9481], ["O", 0.747, 0.4634, 0.5447], ["O", 0.4659, 0.48, 0.5232], ["Hf", 0.9123, 0.9273, 0.7248], ["O", 0.563, 0.3364, 0.7172], ["O", 0.7652, 0.5324, 0.6939], ["O", 0.9169, 0.4329, 0.6067], ["O", 0.1262, 0.3438, 0.8114], ["O", 0.9381, 0.7435, 0.9354], ["Hf", 0.4, 0.2148, 0.7221], ["O", 0.4527, 0.0487, 0.8939], ["O", 0.7431, 0.3947, 0.8487], ["O", 0.0372, 0.5315, 0.5255], ["Hf", 0.2905, 0.4221, 0.8054], ["O", 0.604, 0.4413, 0.6169], ["O", 0.5119, 0.3047, 0.9404], ["O", 0.1882, 0.466, 0.5935], ["O", 0.0828, 0.8329, 0.6997], ["Hf", 0.4263, 0.8671, 0.5646], ["O", 0.5834, 0.6849, 0.6776], ["O", 0.9407, 0.3424, 0.4952], ["Hf", 0.0874, 0.3526, 0.5485], ["O", 0.9686, 0.2736, 0.8724], ["O", 0.0287, 0.7416, 0.845], ["O", 0.5195, 0.0292, 0.7993], ["Hf", 0.6673, 0.799, 0.6322], ["O", 0.627, 0.7928, 0.943], ["O", 0.2564, 0.352, 0.7296], ["O", 0.4272, 0.2934, 0.7862], ["O", 0.6151, 0.1742, 0.6018], ["Hf", 0.6116, 0.1474, 0.9054], ["Hf", 0.426, 0.7026, 0.7813], ["Hf", 0.1635, 0.0498, 0.5625], ["O", 0.0277, 0.4675, 0.926], ["O", 0.2262, 0.6611, 0.5056], ["Hf", 0.0891, 0.6342, 0.8982], ["O", 0.7914, 0.8129, 0.6857], ["O", 0.7524, 0.6596, 0.6012], ["O", 0.9377, 0.5202, 0.8529], ["Hf", 0.1805, 0.6438, 0.5675], ["O", 0.6166, 0.1118, 0.9772], ["O", 0.529, 0.9305, 0.6212], ["Hf", 0.5482, 0.4949, 0.6815], ["O", 0.5556, 0.1159, 0.695], ["O", 0.7762, 0.9193, 0.5939], ["O", 0.7035, 0.9988, 0.8743], ["O", 0.8427, 0.0604, 0.6815], ["O", 0.1242, 0.1258, 0.4979], ["O", 0.7354, 0.5303, 0.9421], ["Hf", 0.8429, 0.4186, 0.9088], ["Hf", 0.6744, 0.9284, 0.8063], ["O", 0.27, 0.5856, 0.7738], ["Hf", 0.237, 0.408, 0.6591], ["Hf", 0.777, 0.8401, 0.914], ["Hf", 0.4632, 0.101, 0.6328], ["O", 0.1452, 0.6422, 0.9683], ["O", 0.4364, 0.7721, 0.8433], ["Hf", 0.7066, 0.6845, 0.7322], ["O", 0.5365, 0.7272, 0.5796], ["O", 0.2339, 0.3332, 0.5145], ["Hf", 0.7195, 0.0643, 0.5535], ["O", 0.7453, 0.5615, 0.7857], ["O", 0.5673, 0.9876, 0.5259], ["O", 0.0673, 0.9334, 0.7772], ["O", 0.8587, 0.1736, 0.5895], ["O", 0.2826, 0.781, 0.5892], ["O", 0.7746, 0.2324, 0.9161], ["O", 0.0632, 0.2053, 0.9492], ["Hf", 0.2115, 0.9638, 0.7258], ["O", 0.2021, 0.8, 0.8933], ["O", 0.3778, 0.8704, 0.495], ["O", 0.9676, 0.3922, 0.7454], ["Hf", 0.7445, 0.3216, 0.5932], ["Hf", 0.9367, 0.8677, 0.5632], ["Hf", 0.5895, 0.5598, 0.5595], ["Hf", 0.1423, 0.6708, 0.7276], ["Hf", 0.3676, 0.8783, 0.8905], ["O", 0.2621, 0.1255, 0.7647], ["Hf", 0.8818, 0.5826, 0.5641], ["O", 0.8342, 0.9884, 0.9548], ["O", 0.3355, 0.046, 0.6851], ["O", 0.0898, 0.9081, 0.527], ["Hf", 0.9728, 0.1501, 0.6435], ["O", 0.8707, 0.3642, 0.981], ["O", 0.3802, 0.8635, 0.963], ["Hf", 0.9225, 0.1248, 0.916], ["O", 0.9631, 0.1808, 0.7848], ["O", 0.5323, 0.5595, 0.7529], ["O", 0.9757, 0.9944, 0.8754], ["O", 0.8686, 0.9968, 0.5153], ["Hf", 0.8801, 0.6635, 0.8142], ["O", 0.1096, 0.2099, 0.5916], ["O", 0.3405, 0.0399, 0.5803], ["O", 0.298, 0.8034, 0.7454], ["Hf", 0.4175, 0.4398, 0.9081], ["O", 0.4459, 0.5955, 0.9388], ["O", 0.0674, 0.0777, 0.7047], ["O", 0.2694, 0.9942, 0.8474]]}, "structure_after_r2scan": {"lattice_angstrom": [[10.9, 0.0, 0.0], [0.0, 10.9, 0.0], [0.0, 0.0, 29.253]], "sites_fractional": [["Ga", 0.9946, 0.014, 0.4742], ["Ga", 0.2232, 0.2354, 0.465], ["Ga", 0.9916, 0.4841, 0.4632], ["Ga", 0.2583, 0.7653, 0.4611], ["Ga", 0.4853, 0.9727, 0.4675], ["Ga", 0.7811, 0.2749, 0.4712], ["Ga", 0.5058, 0.5219, 0.4641], ["Ga", 0.7412, 0.7287, 0.468], ["P", 0.1273, 0.3759, 0.4157], ["P", 0.3753, 0.1233, 0.4248], ["P", 0.1158, 0.8834, 0.4213], ["P", 0.3761, 0.6313, 0.4161], ["P", 0.6304, 0.3791, 0.4239], ["P", 0.8743, 0.1297, 0.421], ["P", 0.6317, 0.8732, 0.4217], ["P", 0.8748, 0.6204, 0.4194], ["Ga", 0.9977, 0.2492, 0.372], ["Ga", 0.2481, 0.0006, 0.374], ["Ga", 0.0015, 0.7515, 0.3735], ["Ga", 0.2532, 0.5026, 0.3713], ["Ga", 0.5033, 0.2516, 0.3758], ["Ga", 0.752, 0.003, 0.3739], ["Ga", 0.5053, 0.753, 0.372], ["Ga", 0.748, 0.4976, 0.3725], ["P", 0.125, 0.125, 0.326], ["P", 0.375, 0.375, 0.326], ["P", 0.125, 0.625, 0.326], ["P", 0.375, 0.875, 0.326], ["P", 0.625, 0.125, 0.326], ["P", 0.875, 0.375, 0.326], ["P", 0.625, 0.625, 0.326], ["P", 0.875, 0.875, 0.326], ["Ga", 0.0, 0.0, 0.2795], ["Ga", 0.25, 0.25, 0.2795], ["Ga", 0.0, 0.5, 0.2795], ["Ga", 0.25, 0.75, 0.2795], ["Ga", 0.5, 0.0, 0.2795], ["Ga", 0.75, 0.25, 0.2795], ["Ga", 0.5, 0.5, 0.2795], ["Ga", 0.75, 0.75, 0.2795], ["P", 0.125, 0.375, 0.2329], ["P", 0.375, 0.125, 0.2329], ["P", 0.125, 0.875, 0.2329], ["P", 0.375, 0.625, 0.2329], ["P", 0.625, 0.375, 0.2329], ["P", 0.875, 0.125, 0.2329], ["P", 0.625, 0.875, 0.2329], ["P", 0.875, 0.625, 0.2329], ["Ga", 0.0, 0.25, 0.1863], ["Ga", 0.25, 0.0, 0.1863], ["Ga", 0.0, 0.75, 0.1863], ["Ga", 0.25, 0.5, 0.1863], ["Ga", 0.5, 0.25, 0.1863], ["Ga", 0.75, 0.0, 0.1863], ["Ga", 0.5, 0.75, 0.1863], ["Ga", 0.75, 0.5, 0.1863], ["P", 0.125, 0.125, 0.1397], ["P", 0.375, 0.375, 0.1397], ["P", 0.125, 0.625, 0.1397], ["P", 0.375, 0.875, 0.1397], ["P", 0.625, 0.125, 0.1397], ["P", 0.875, 0.375, 0.1397], ["P", 0.625, 0.625, 0.1397], ["P", 0.875, 0.875, 0.1397], ["Ga", 0.001, 0.9991, 0.0924], ["Ga", 0.2463, 0.25, 0.0923], ["Ga", 0.999, 0.5011, 0.093], ["Ga", 0.2532, 0.7443, 0.09], ["Ga", 0.5067, 0.9934, 0.0933], ["Ga", 0.7514, 0.2503, 0.0947], ["Ga", 0.4951, 0.5043, 0.0921], ["Ga", 0.7455, 0.7549, 0.0923], ["P", 0.1256, 0.381, 0.0453], ["P", 0.3712, 0.1173, 0.0461], ["P", 0.1168, 0.8672, 0.0412], ["P", 0.3767, 0.6207, 0.0386], ["P", 0.6227, 0.3749, 0.0497], ["P", 0.8766, 0.1281, 0.048], ["P", 0.6141, 0.8629, 0.0448], ["P", 0.8713, 0.6234, 0.0459], ["Ga", 0.9861, 0.2715, 0.0024], ["Ga", 0.2929, 0.9455, 0.0072], ["Ga", 0.9999, 0.7245, 0.9936], ["Ga", 0.2296, 0.5113, 0.9917], ["Ga", 0.5137, 0.236, 0.0061], ["Ga", 0.7259, 0.0148, 0.0092], ["Ga", 0.4768, 0.7049, 0.9706], ["Ga", 0.7579, 0.4817, 0.0022], ["Hf", 0.1057, 0.348, 0.8919], ["Hf", 0.0676, 0.242, 0.7465], ["O", 0.0389, 0.3025, 0.675], ["O", 0.0126, 0.994, 0.6083], ["O", 0.7385, 0.776, 0.8519], ["O", 0.0741, 0.5445, 0.6805], ["O", 0.7936, 0.8093, 0.7706], ["O", 0.9977, 0.7095, 0.5883], ["O", 0.4288, 0.4889, 0.8353], ["O", 0.6988, 0.234, 0.5236], ["Hf", 0.7009, 0.1754, 0.7183], ["Hf", 0.8637, 0.3403, 0.807], ["O", 0.7875, 0.2917, 0.6695], ["Hf", 0.3712, 0.1398, 0.8348], ["O", 0.7048, 0.2924, 0.7714], ["O", 0.3406, 0.5293, 0.6669], ["Hf", 0.5764, 0.4224, 0.7952], ["O", 0.1779, 0.5167, 0.8641], ["O", 0.2756, 0.2945, 0.8661], ["O", 0.7353, 0.0287, 0.7619], ["O", 0.6143, 0.6382, 0.4919], ["Hf", 0.0727, 0.9109, 0.8433], ["O", 0.5072, 0.2543, 0.8638], ["O", 0.9659, 0.6477, 0.7582], ["O", 0.8402, 0.7379, 0.5199], ["O", 0.3399, 0.2691, 0.654], ["O", 0.5527, 0.803, 0.7692], ["Hf", 0.8937, 0.4518, 0.6839], ["O", 0.2432, 0.4009, 0.9431], ["O", 0.7295, 0.4656, 0.5445], ["O", 0.4503, 0.4844, 0.5218], ["Hf", 0.8883, 0.925, 0.7263], ["O", 0.5234, 0.3551, 0.7192], ["O", 0.7358, 0.5381, 0.6947], ["O", 0.8873, 0.4391, 0.6101], ["O", 0.098, 0.3366, 0.8104], ["O", 0.9188, 0.7432, 0.9367], ["Hf", 0.3741, 0.2204, 0.7231], ["O", 0.4178, 0.0489, 0.8978], ["O", 0.7031, 0.3968, 0.8476], ["O", 0.0182, 0.5286, 0.5265], ["Hf", 0.2602, 0.4237, 0.8041], ["O", 0.58, 0.4483, 0.6161], ["O", 0.4869, 0.2951, 0.9483], ["O", 0.1659, 0.4671, 0.5932], ["O", 0.0568, 0.8369, 0.7001], ["Hf", 0.4083, 0.8731, 0.5641], ["O", 0.5555, 0.6924, 0.6762], ["O", 0.9304, 0.3405, 0.494], ["Hf", 0.0761, 0.3493, 0.5464], ["O", 0.9357, 0.2733, 0.8707], ["O", 0.0025, 0.7397, 0.8449], ["O", 0.4976, 0.0362, 0.805], ["Hf", 0.6458, 0.8031, 0.6313], ["O", 0.6099, 0.7809, 0.9442], ["O", 0.2305, 0.3553, 0.7303], ["O", 0.4014, 0.29, 0.7878], ["O", 0.5921, 0.1792, 0.6014], ["Hf", 0.5794, 0.1424, 0.9103], ["Hf", 0.3952, 0.7057, 0.7829], ["Hf", 0.1436, 0.0517, 0.5639], ["O", 0.9963, 0.4724, 0.9228], ["O", 0.1996, 0.66, 0.5026], ["Hf", 0.0689, 0.637, 0.8984], ["O", 0.765, 0.8156, 0.6861], ["O", 0.7328, 0.6656, 0.5999], ["O", 0.901, 0.5106, 0.848], ["Hf", 0.1609, 0.6443, 0.5654], ["O", 0.6026, 0.1061, 0.9805], ["O", 0.5098, 0.9365, 0.6216], ["Hf", 0.5162, 0.504, 0.6795], ["O", 0.5352, 0.1296, 0.6956], ["O", 0.7574, 0.9227, 0.5943], ["O", 0.6711, 0.9939, 0.8777], ["O", 0.8233, 0.06, 0.6833], ["O", 0.1109, 0.1316, 0.4995], ["O", 0.7128, 0.5263, 0.944], ["Hf", 0.8103, 0.4164, 0.9065], ["Hf", 0.648, 0.9279, 0.809], ["O", 0.2414, 0.5879, 0.7724], ["Hf", 0.2085, 0.4093, 0.659], ["Hf", 0.7561, 0.8379, 0.9155], ["Hf", 0.442, 0.1065, 0.6335], ["O", 0.132, 0.6381, 0.9672], ["O", 0.4053, 0.7739, 0.845], ["Hf", 0.6746, 0.6916, 0.732], ["O", 0.5162, 0.7319, 0.579], ["O", 0.2269, 0.3341, 0.5154], ["Hf", 0.7015, 0.0679, 0.5538], ["O", 0.7125, 0.5662, 0.7851], ["O", 0.5497, 0.9896, 0.5263], ["O", 0.0393, 0.9362, 0.7777], ["O", 0.8357, 0.1777, 0.5914], ["O", 0.2619, 0.7845, 0.5853], ["O", 0.7435, 0.2299, 0.9141], ["O", 0.0434, 0.2055, 0.9453], ["Hf", 0.1881, 0.9691, 0.7263], ["O", 0.1705, 0.8066, 0.8952], ["O", 0.3662, 0.868, 0.4944], ["O", 0.9378, 0.3973, 0.7467], ["Hf", 0.7209, 0.3258, 0.5938], ["Hf", 0.9168, 0.8693, 0.5634], ["Hf", 0.5726, 0.5658, 0.5582], ["Hf", 0.1153, 0.6737, 0.7272], ["Hf", 0.3369, 0.8804, 0.8917], ["O", 0.2343, 0.1273, 0.7652], ["Hf", 0.8642, 0.5828, 0.5654], ["O", 0.8167, 0.987, 0.9551], ["O", 0.3176, 0.0479, 0.6868], ["O", 0.0689, 0.9132, 0.5265], ["Hf", 0.9516, 0.152, 0.6443], ["O", 0.8545, 0.3547, 0.9786], ["O", 0.3636, 0.8517, 0.962], ["Hf", 0.895, 0.1269, 0.9159], ["O", 0.9255, 0.1813, 0.7801], ["O", 0.5039, 0.573, 0.7507], ["O", 0.9427, 0.9966, 0.874], ["O", 0.8502, 0.0015, 0.5161], ["Hf", 0.8537, 0.6629, 0.8139], ["O", 0.0894, 0.2126, 0.5923], ["O", 0.3202, 0.0438, 0.5813], ["O", 0.2708, 0.8079, 0.7471], ["Hf", 0.4038, 0.4127, 0.9049], ["O", 0.4261, 0.5744, 0.9348], ["O", 0.0486, 0.0816, 0.7039], ["O", 0.2379, 0.9977, 0.8481]]}, "definitions": "The barrier for holes is the channel's valence edge less the insulator's, and that for electrons is the insulator's conduction edge less the channel's. By our own rule, the glass's valence edge passes over one filled level for every 20 anions, which in oxides usually puts it 0.2 to 0.7 eV under the highest, and with nitrogen can put it further. Its conduction edge passes over up to as many empty levels that are spread over fewer than ten atoms.", "run_times": ["r²SCAN and HSE06 on the channel's crystal in our DFT code (8 atoms): 15 s on 16 vCPUs (AMD EPYC).", "melt, quench and vibrations of the glass with PET-MAD, 6 runs (99 atoms): 858 to 1,550 s each on 4 vCPUs (AMD EPYC, Intel Xeon).", "r²SCAN relaxation of the glass in our DFT code, 6 runs (99 atoms): 121 to 575 s each on 16 vCPUs (AMD EPYC, Intel Xeon).", "levels of the glass in our DFT code, once with HSE06 and twice with dielectric-dependent PBE0, 6 runs (99 atoms): 457 to 883 s each on 16 vCPUs (AMD EPYC, Intel Xeon).", "melt and quench of the insulator on the channel with PET-MAD, 10 runs (214 atoms): 559 to 2,230 s each on 16 vCPUs (AMD EPYC, Intel Xeon).", "r²SCAN relaxation of the stack in our DFT code, 10 runs (214 atoms): 321 to 572 s each on 16 vCPUs (AMD EPYC, Intel Xeon)."]}